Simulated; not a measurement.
{"material": "Ir(111) on WO₃(−101) (monoclinic tungsten trioxide structure)", "family": "metal films on oxides and halides", "design": {"metal": "Ir(111)", "substrate": "WO3(-101)"}, "interface": "Ir(111) on WO₃(−101) (monoclinic tungsten trioxide structure)", "metal_structure": "fcc", "model": "A clean film on a clean face, at 0 K. It is strained to a common cell with at least six of its atoms to a layer, and never to a smaller one or a multiple of that, even where the two lattices match, so it usually meets the face at many different sites. The work of adhesion is the work to part them, or twice the metal's surface energy if that is less. The contact angle follows from it by the Young–Dupré equation.", "method": "r²SCAN+rVV10 with PAW at 450 eV, in the DFT code. The learned potential PET-MAD searched for the face's reconstruction and the film's placing, and DFT relaxed the lowest that it found, with the ceramic's lower half held and the film's outer layers rigid. There is no dipole correction. Each material's crystal and surface energy, and an insulator's band edges, were calculated once beforehand, and aren't among this design's timed runs.", "check_against_measurements": {"summary": "The work of adhesion was compared with published wetting, mostly read at second hand (Harding 1970, Ogino 1973, Li 1992, Gladkikh 2015, and others). Nearly all is of liquid drops, whose works were divided by 0.78, the median ratio of the liquids' measured tensions to the calculated surface energies. On 46 pairs, changes were 0.73 J/m² off, against 0.84 for predicting none, but changes of substrate alone were no better than predicting none, and Fe, Co and Ni on silica came out about 1 J/m² too low. So the least change is supported only for a change of metal. A single contact angle, fitted to all pairs, does better, at 0.60. Pairs that reacted in the laboratory were left out, though some are allowed here, such as Ti on MgO. The angle was not scored, and the height and the barrier are unchecked. Three pairs that were found later, on Y₂O₃ and BaTiO₃, were missed by 0.4 to 0.6 J/m², and leave those figures nearly as they are. Only 16 of the listed crystals were compared, so the rest are unchecked, as are films of Sb, Bi and compounds.", "properties": {"work of adhesion": {"bar": "missed, with an error in a change of 0.73 J/m² where at most 0.45 was allowed, and 73% of signs right where 80% were needed", "least_change_taken_as_resolved": "0.8 J/m²"}}, "failed": {"a work of adhesion's change between two substrates": "an error in a change of 0.68 J/m², against a bar of 0.45 and 0.60 for predicting no change"}}, "warnings": ["A barrier below about 1 eV may be no barrier at all, since r²SCAN's Fermi level stops near its own conduction edge, which lies up to 0.8 eV below HSE06's.", "There is no Hubbard U, and no spin unless the metal is a magnet, so electrons that pass to the oxide's cations are poorly described."], "work_of_adhesion_J_per_m2": 0.64, "work_to_part_J_per_m2": 0.64, "work_to_part_before_sides_relax_J_per_m2": 1.05, "work_to_part_by_PET_MAD_J_per_m2": 0.63, "given_back_as_sides_relax_J_per_m2": {"film": 0.03, "ceramic": 0.38}, "contact_angle_degrees": 141, "metal_surface_energy_J_per_m2": 2.91, "ceramic_surface_energy_mean_of_both_faces_J_per_m2": 0.78, "first_layer_above_highest_ceramic_atom_angstrom": 2.0, "first_layer_to_nearest_ceramic_atom": {"Ir–W": {"least_angstrom": 3.73, "mean_angstrom": 4.4, "film_atoms": 17, "film_atoms_near_the_least": 4, "near_means_within_angstrom": 0.35}, "Ir–O": {"least_angstrom": 2.0, "mean_angstrom": 3.06, "film_atoms": 17, "film_atoms_near_the_least": 4, "near_means_within_angstrom": 0.35}}, "in_the_top_angstrom_of_a_cell_of_the_bare_face": "2 O", "area_angstrom2": 113.3, "film_principal_strains": [0.0451, 0.0013], "angle_as_laid_between_film_shortest_in_plane_bond_and_face_shortest_repeat_degrees": 18.9, "k_mesh": [4, 2, 1], "electron_barrier_with_HSE06_edges_eV": 0.1, "ceramic_HSE06_gap_on_its_mesh_eV": 3.1, "barrier_range_over_the_middle_atoms_eV": 0.55, "barrier_definition": "The bulk's HSE06 conduction edge, lined up on the electrostatic potential at the slab's middle atoms, less the slab's r²SCAN+rVV10 Fermi level. The range is the span of those atoms' line-ups. That span is between single sites of a thin, relaxed slab, and isn't the mean's error. In 173 test designs the innermost atoms alone moved the mean by at most about 0.25 eV.", "bulk_HSE06_and_r2SCAN_edges_seconds_on_16_CPUs": 1172, "crystals": ["WO₃ is indexed in P21/c, with a = 7.277 Å, b = 7.432 Å, c = 10.402 Å, β = 132.9°, as DFT relaxed it. It started from the Crystallography Open Database's entry 2106382, which PET-MAD relaxed first."], "structure_relaxed_by_PET_MAD": {"cell_angstrom": [[0.0, 7.432, 0.0], [-15.239, 0.0, 0.0], [0.0, 0.0, 35.937]], "elements": ["W", "W", "W", "W", "O", "O", "O", "O", "O", "O", "O", "O", "O", "O", "O", "O", "O", "O", "O", "O", "O", "O", "O", "O", "O", "O", "O", "O", "W", "W", "W", "W", "W", "W", "W", "W", "O", "O", "O", "O", "O", "O", "O", "O", "O", "O", "O", "O", "O", "O", "O", "O", "O", "O", "O", "O", "O", "O", "O", "O", "W", "W", "W", "W", "W", "W", "W", "W", "O", "O", "O", "O", "O", "O", "O", "O", "O", "O", "O", "O", "O", "O", "O", "O", "O", "O", "O", "O", "O", "O", "O", "O", "W", "W", "W", "W", "W", "W", "W", "W", "O", "O", "O", "O", "O", "O", "O", "O", "O", "O", "O", "O", "O", "O", "O", "O", "O", "O", "O", "O", "O", "O", "O", "O", "W", "W", "W", "W", "Ir", "Ir", "Ir", "Ir", "Ir", "Ir", "Ir", "Ir", "Ir", "Ir", "Ir", "Ir", "Ir", "Ir", "Ir", "Ir", "Ir", "Ir", "Ir", "Ir", "Ir", "Ir", "Ir", "Ir", "Ir", "Ir", "Ir", "Ir", "Ir", "Ir", "Ir", "Ir", "Ir", "Ir", "Ir", "Ir", "Ir", "Ir", "Ir", "Ir", "Ir", "Ir", "Ir", "Ir", "Ir", "Ir", "Ir", "Ir", "Ir", "Ir", "Ir", "Ir", "Ir", "Ir", "Ir", "Ir", "Ir", "Ir", "Ir", "Ir", "Ir", "Ir", "Ir", "Ir", "Ir", "Ir", "Ir", "Ir"], "positions_angstrom": [[-3.199, 3.783, 7.18], [-10.818, 3.783, 7.18], [-3.421, 0.087, 7.182], [-11.04, 0.087, 7.182], [-3.081, 5.615, 7.352], [-10.7, 5.615, 7.352], [-3.549, 0.102, 5.5], [-11.168, 0.102, 5.5], [-10.736, 3.643, 5.501], [-3.116, 3.643, 5.501], [-3.531, 1.896, 7.521], [-11.15, 1.896, 7.521], [-4.948, 3.947, 8.006], [-12.568, 3.947, 8.006], [-5.064, 7.19, 8.013], [-12.684, 7.19, 8.013], [-1.636, 0.184, 7.977], [-9.256, 0.184, 7.977], [-1.534, 3.516, 8.002], [-9.154, 3.516, 8.002], [-1.716, 5.498, 9.701], [-9.336, 5.498, 9.701], [-7.039, 3.962, 9.605], [-14.658, 3.962, 9.605], [-7.199, 7.054, 9.626], [-14.818, 7.054, 9.626], [-5.478, 1.789, 9.605], [-13.097, 1.789, 9.605], [-1.616, 7.284, 9.821], [-9.236, 7.284, 9.821], [-5.035, 3.512, 9.832], [-12.655, 3.512, 9.832], [-5.47, 7.227, 9.907], [-13.09, 7.227, 9.907], [-1.115, 3.585, 9.886], [-8.735, 3.585, 9.886], [-4.997, 5.517, 10.19], [-12.616, 5.517, 10.19], [-3.28, 3.38, 10.058], [-10.899, 3.38, 10.058], [-3.351, 0.192, 10.033], [-10.971, 0.192, 10.033], [-1.067, 1.796, 10.076], [-8.686, 1.796, 10.076], [-1.172, 7.16, 11.707], [-8.792, 7.16, 11.707], [-1.157, 3.978, 11.703], [-8.776, 3.978, 11.703], [-5.533, 3.433, 11.713], [-13.153, 3.433, 11.713], [-5.512, 0.277, 11.705], [-13.131, 0.277, 11.705], [-5.001, 5.64, 13.18], [-12.62, 5.64, 13.18], [-3.254, 0.377, 13.228], [-10.873, 0.377, 13.228], [-3.35, 3.508, 13.229], [-10.969, 3.508, 13.229], [-1.046, 1.931, 13.272], [-8.666, 1.931, 13.272], [-5.446, 3.93, 13.497], [-13.065, 3.93, 13.497], [-1.131, 0.16, 13.502], [-8.751, 0.16, 13.502], [-1.663, 3.876, 13.569], [-9.283, 3.876, 13.569], [-4.968, 0.214, 13.574], [-12.588, 0.214, 13.574], [-1.734, 5.649, 13.809], [-9.355, 5.647, 13.796], [-7.067, 7.244, 13.869], [-14.687, 7.239, 13.873], [-7.155, 4.078, 13.866], [-14.769, 4.088, 13.872], [-5.399, 1.926, 13.893], [-13.032, 1.926, 13.866], [-4.834, 4.014, 15.4], [-12.418, 3.94, 15.38], [-4.876, 7.184, 15.415], [-12.503, 7.254, 15.432], [-1.717, 0.302, 15.394], [-9.324, 0.244, 15.409], [-1.622, 3.473, 15.42], [-9.247, 3.498, 15.428], [-1.529, 5.571, 17.045], [-9.152, 5.556, 17.162], [-7.022, 3.851, 16.977], [-14.623, 3.809, 16.915], [-7.131, 7.26, 16.957], [-14.758, 7.305, 16.94], [-5.239, 1.855, 16.987], [-12.897, 1.859, 17.171], [-1.632, 7.398, 17.159], [-9.251, 7.387, 17.193], [-4.906, 3.643, 17.169], [-12.529, 3.693, 17.158], [-5.384, 7.335, 17.22], [-13.018, 7.383, 17.244], [-1.119, 3.656, 17.241], [-8.758, 3.639, 17.233], [-5.073, 5.565, 17.553], [-12.69, 5.56, 17.448], [-3.191, 3.582, 17.58], [-10.817, 3.557, 17.569], [-3.336, 0.124, 17.589], [-10.959, 0.126, 17.605], [-1.196, 1.838, 17.506], [-8.782, 1.823, 17.443], [-1.096, 7.151, 19.147], [-8.725, 7.339, 19.179], [-0.832, 4.002, 19.129], [-8.578, 3.826, 19.188], [-5.477, 3.428, 19.138], [-13.052, 3.681, 19.166], [-5.636, 0.333, 19.127], [-13.315, 0.029, 19.192], [-6.82, 5.634, 19.746], [-14.583, 5.567, 20.548], [-15.337, 7.777, 21.857], [-7.37, 7.079, 21.819], [-6.708, 4.051, 21.83], [-14.05, 3.311, 21.857], [-14.913, 1.868, 19.86], [-7.31, 1.912, 20.403], [-6.945, 3.85, 20.082], [-14.512, 3.637, 20.162], [-14.905, -0.059, 20.174], [-7.204, 0.102, 20.109], [-3.012, 8.632, 23.928], [-2.118, 13.391, 23.928], [-1.256, 10.822, 23.936], [-5.646, 9.048, 23.94], [-4.72, 13.905, 23.934], [-3.869, 11.249, 23.932], [-8.408, 9.503, 23.935], [-7.46, 6.906, 23.846], [-6.592, 11.628, 23.853], [-11.041, 9.944, 23.924], [-10.192, 7.316, 23.93], [-9.323, 12.09, 23.927], [-13.752, 10.394, 23.844], [-12.812, 7.721, 23.936], [-11.933, 12.586, 23.936], [-15.535, 8.135, 23.849], [-14.63, 12.999, 23.952], [-2.69, 10.213, 26.086], [-1.766, 7.603, 26.05], [-0.888, 12.389, 26.085], [-5.391, 10.668, 26.055], [-4.47, 8.032, 26.089], [-3.578, 12.84, 26.084], [-8.049, 11.093, 26.058], [-7.168, 8.434, 26.06], [-6.29, 13.25, 26.008], [-10.747, 11.526, 26.086], [-9.865, 8.904, 26.081], [-8.929, 13.726, 26.04], [-13.446, 11.946, 26.068], [-12.57, 9.365, 26.035], [-11.636, 6.722, 26.09], [-15.233, 9.74, 26.016], [-14.339, 7.157, 26.069], [-2.377, 11.796, 28.223], [-1.481, 9.172, 28.223], [-0.584, 6.549, 28.223], [-5.066, 12.233, 28.223], [-4.17, 9.61, 28.223], [-3.274, 6.986, 28.223], [-7.756, 12.67, 28.223], [-6.859, 10.047, 28.223], [-5.963, 7.424, 28.223], [-10.445, 13.107, 28.223], [-9.548, 10.484, 28.223], [-8.652, 7.861, 28.223], [-13.134, 13.544, 28.223], [-12.238, 10.921, 28.223], [-11.341, 8.298, 28.223], [-14.927, 11.358, 28.223], [-14.03, 8.735, 28.223], [-2.975, 8.59, 30.437], [-2.078, 13.399, 30.437], [-1.182, 10.776, 30.437], [-5.664, 9.027, 30.437], [-4.768, 13.836, 30.437], [-3.871, 11.213, 30.437], [-8.353, 9.464, 30.437], [-7.457, 6.841, 30.437], [-6.56, 11.65, 30.437], [-11.042, 9.901, 30.437], [-10.146, 7.278, 30.437], [-9.25, 12.087, 30.437], [-13.732, 10.338, 30.437], [-12.835, 7.715, 30.437], [-11.939, 12.524, 30.437], [-15.524, 8.152, 30.437], [-14.628, 12.962, 30.437]]}, "structure_relaxed_by_DFT": {"cell_angstrom": [[0.0, 7.432, 0.0], [-15.239, 0.0, 0.0], [0.0, 0.0, 35.937]], "elements": ["W", "W", "W", "W", "O", "O", "O", "O", "O", "O", "O", "O", "O", "O", "O", "O", "O", "O", "O", "O", "O", "O", "O", "O", "O", "O", "O", "O", "W", "W", "W", "W", "W", "W", "W", "W", "O", "O", "O", "O", "O", "O", "O", "O", "O", "O", "O", "O", "O", "O", "O", "O", "O", "O", "O", "O", "O", "O", "O", "O", "W", "W", "W", "W", "W", "W", "W", "W", "O", "O", "O", "O", "O", "O", "O", "O", "O", "O", "O", "O", "O", "O", "O", "O", "O", "O", "O", "O", "O", "O", "O", "O", "W", "W", "W", "W", "W", "W", "W", "W", "O", "O", "O", "O", "O", "O", "O", "O", "O", "O", "O", "O", "O", "O", "O", "O", "O", "O", "O", "O", "O", "O", "O", "O", "W", "W", "W", "W", "Ir", "Ir", "Ir", "Ir", "Ir", "Ir", "Ir", "Ir", "Ir", "Ir", "Ir", "Ir", "Ir", "Ir", "Ir", "Ir", "Ir", "Ir", "Ir", "Ir", "Ir", "Ir", "Ir", "Ir", "Ir", "Ir", "Ir", "Ir", "Ir", "Ir", "Ir", "Ir", "Ir", "Ir", "Ir", "Ir", "Ir", "Ir", "Ir", "Ir", "Ir", "Ir", "Ir", "Ir", "Ir", "Ir", "Ir", "Ir", "Ir", "Ir", "Ir", "Ir", "Ir", "Ir", "Ir", "Ir", "Ir", "Ir", "Ir", "Ir", "Ir", "Ir", "Ir", "Ir", "Ir", "Ir", "Ir", "Ir"], "positions_angstrom": [[-3.199, 3.783, 7.18], [-10.818, 3.783, 7.18], [-3.421, 0.087, 7.182], [-11.04, 0.087, 7.182], [-3.081, 5.615, 7.352], [-10.7, 5.615, 7.352], [-3.549, 0.102, 5.5], [-11.168, 0.102, 5.5], [-10.736, 3.643, 5.501], [-3.116, 3.643, 5.501], [-3.531, 1.896, 7.521], [-11.15, 1.896, 7.521], [-4.948, 3.947, 8.006], [-12.568, 3.947, 8.006], [-5.064, 7.19, 8.013], [-12.684, 7.19, 8.013], [-1.636, 0.184, 7.977], [-9.256, 0.184, 7.977], [-1.534, 3.516, 8.002], [-9.154, 3.516, 8.002], [-1.716, 5.498, 9.701], [-9.336, 5.498, 9.701], [-7.039, 3.962, 9.605], [-14.658, 3.962, 9.605], [-7.199, 7.054, 9.626], [-14.818, 7.054, 9.626], [-5.478, 1.789, 9.605], [-13.097, 1.789, 9.605], [-1.616, 7.284, 9.821], [-9.236, 7.284, 9.821], [-5.035, 3.512, 9.832], [-12.655, 3.512, 9.832], [-5.47, 7.227, 9.907], [-13.09, 7.227, 9.907], [-1.115, 3.585, 9.886], [-8.735, 3.585, 9.886], [-4.997, 5.517, 10.19], [-12.616, 5.517, 10.19], [-3.28, 3.38, 10.058], [-10.899, 3.38, 10.058], [-3.351, 0.192, 10.033], [-10.971, 0.192, 10.033], [-1.067, 1.796, 10.076], [-8.686, 1.796, 10.076], [-1.172, 7.16, 11.707], [-8.792, 7.16, 11.707], [-1.157, 3.978, 11.703], [-8.776, 3.978, 11.703], [-5.533, 3.433, 11.713], [-13.153, 3.433, 11.713], [-5.512, 0.277, 11.705], [-13.131, 0.277, 11.705], [-5.001, 5.64, 13.18], [-12.62, 5.64, 13.18], [-3.254, 0.377, 13.228], [-10.873, 0.377, 13.228], [-3.35, 3.508, 13.229], [-10.969, 3.508, 13.229], [-1.046, 1.931, 13.272], [-8.666, 1.931, 13.272], [-5.446, 3.93, 13.497], [-13.065, 3.93, 13.497], [-1.131, 0.16, 13.502], [-8.751, 0.16, 13.502], [-1.663, 3.876, 13.569], [-9.283, 3.876, 13.569], [-4.968, 0.214, 13.574], [-12.588, 0.214, 13.574], [-1.738, 5.658, 13.792], [-9.357, 5.656, 13.773], [-7.061, 7.235, 13.854], [-14.684, 7.228, 13.858], [-7.16, 4.088, 13.851], [-14.776, 4.099, 13.854], [-5.409, 1.934, 13.88], [-13.046, 1.935, 13.848], [-4.84, 4.028, 15.377], [-12.418, 3.956, 15.352], [-4.857, 7.182, 15.386], [-12.492, 7.26, 15.4], [-1.717, 0.324, 15.369], [-9.323, 0.264, 15.383], [-1.634, 3.467, 15.39], [-9.263, 3.51, 15.406], [-1.594, 5.583, 17.004], [-9.213, 5.583, 17.114], [-7.032, 3.916, 16.968], [-14.632, 3.895, 16.859], [-7.129, 7.24, 16.935], [-14.764, 7.251, 16.888], [-5.275, 1.868, 16.929], [-12.946, 1.876, 17.093], [-1.649, 7.43, 17.156], [-9.284, 7.437, 17.196], [-4.888, 3.66, 17.17], [-12.519, 3.711, 17.153], [-5.393, 7.362, 17.212], [-13.046, 7.4, 17.235], [-1.104, 3.698, 17.231], [-8.76, 3.693, 17.233], [-5.022, 5.577, 17.516], [-12.627, 5.583, 17.41], [-3.178, 3.542, 17.567], [-10.819, 3.522, 17.573], [-3.343, 0.202, 17.582], [-10.984, 0.21, 17.599], [-1.144, 1.85, 17.461], [-8.755, 1.846, 17.399], [-1.107, 7.152, 19.094], [-8.758, 7.339, 19.133], [-0.827, 4.018, 19.088], [-8.605, 3.852, 19.166], [-5.444, 3.44, 19.09], [-13.087, 3.695, 19.102], [-5.616, 0.33, 19.098], [-13.352, 0.06, 19.146], [-6.83, 5.636, 19.682], [-14.587, 5.596, 20.55], [-15.516, 7.764, 21.813], [-7.464, 7.074, 21.755], [-6.62, 4.052, 21.76], [-13.861, 3.307, 21.789], [-14.942, 1.903, 19.896], [-7.301, 1.915, 20.322], [-6.939, 3.831, 20.036], [-14.5, 3.711, 20.175], [-14.946, 0.011, 20.16], [-7.216, 0.078, 20.059], [-3.028, 8.637, 23.825], [-2.13, 13.398, 23.831], [-1.249, 10.838, 23.83], [-5.665, 9.044, 23.836], [-4.735, 13.903, 23.829], [-3.872, 11.256, 23.827], [-8.408, 9.507, 23.835], [-7.475, 6.907, 23.765], [-6.601, 11.64, 23.767], [-11.044, 9.943, 23.821], [-10.203, 7.321, 23.826], [-9.325, 12.101, 23.829], [-13.755, 10.4, 23.762], [-12.824, 7.724, 23.829], [-11.94, 12.588, 23.831], [-15.553, 8.15, 23.77], [-14.652, 12.995, 23.84], [-2.694, 10.202, 25.973], [-1.78, 7.599, 25.949], [-0.893, 12.4, 25.97], [-5.393, 10.662, 25.95], [-4.484, 8.026, 25.976], [-3.598, 12.828, 25.977], [-8.06, 11.101, 25.949], [-7.176, 8.448, 25.953], [-6.293, 13.257, 25.916], [-10.759, 11.517, 25.977], [-9.87, 8.895, 25.97], [-8.943, 13.721, 25.938], [-13.457, 11.944, 25.96], [-12.573, 9.354, 25.934], [-11.658, 6.716, 25.978], [-15.24, 9.752, 25.914], [-14.35, 7.157, 25.956], [-2.385, 11.794, 28.106], [-1.489, 9.171, 28.106], [-0.592, 6.548, 28.106], [-5.074, 12.231, 28.106], [-4.178, 9.608, 28.106], [-3.282, 6.985, 28.106], [-7.764, 12.668, 28.106], [-6.867, 10.045, 28.106], [-5.971, 7.422, 28.106], [-10.453, 13.106, 28.106], [-9.556, 10.482, 28.106], [-8.66, 7.859, 28.106], [-13.142, 13.543, 28.106], [-12.246, 10.92, 28.106], [-11.349, 8.296, 28.106], [-14.935, 11.357, 28.106], [-14.038, 8.734, 28.106], [-2.983, 8.588, 30.32], [-2.086, 13.397, 30.32], [-1.19, 10.774, 30.32], [-5.672, 9.025, 30.32], [-4.776, 13.834, 30.32], [-3.879, 11.211, 30.32], [-8.361, 9.462, 30.32], [-7.465, 6.839, 30.32], [-6.568, 11.648, 30.32], [-11.05, 9.899, 30.32], [-10.154, 7.276, 30.32], [-9.258, 12.085, 30.32], [-13.74, 10.336, 30.32], [-12.843, 7.713, 30.32], [-11.947, 12.522, 30.32], [-15.532, 8.15, 30.32], [-14.636, 12.96, 30.32]]}, "notes_on_the_results": {"warnings": ["The ceramic's top, from which the height is taken, is at its highest O, and 0.24 Å above the bare face's. Of the atoms in its outer 1 Å, 4 of 4 O have risen by 0.18 to 0.24 Å."]}, "run_times": ["search of a film's placings with PET-MAD (196 atoms): 260 s on 16 vCPUs (AMD EPYC).", "r²SCAN+rVV10 relaxation of a slab, 6 runs (68 to 196 atoms): 95 to 5,030 s each on 16 vCPUs (AMD EPYC, Intel Xeon).", "r²SCAN+rVV10 levels of a slab (196 atoms): 205 s on 16 vCPUs (AMD EPYC)."]}